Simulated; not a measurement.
{"subject": "A step of wet etching: the Si–Si bond of SiF–Si across the dimer of a nine-atom cage cut from Si(100) and capped with H, attacked in water by OH⁻, with 3 further water molecules", "context": "The cluster is a free molecule that stands for one site of silicon, with no lattice to hold it. The etchant is met in TMAH, KOH and ammonia baths. Clusters and etchants are crossed systematically, so this needn't be a workable etch, and one step's rate isn't a film's etch rate.", "cluster_smiles": "F[Si:1]12[SiH2][SiH]3[SiH2][SiH]([SiH2]1)[SiH2][SiH:2]2[SiH2]3", "etchant_smiles": "[OH-:3]", "numbered_atoms": "1 is the centre, 2 leaves it, and 3 or an atom like it attacks. Protons on N, O, S and halogens are free to move, so the names are of the starting forms.", "total_charge": -1, "method": {"search": "A learned potential (OrbMol-v2), with a correction for the solvent that we fitted to DFT, searched at random for the complexes, intermediates and saddles, with protons passing directly or by way of the other molecules. It kept only paths on which the named etchant breaks the named bond, though a water may bind the centre too, and which leave the cluster's other bonds whole. So an attack by another of the molecules, on another bond or on a capping group may be faster. Most of that search ran on a quicker network that we taught to copy the potential, which then refined the lowest. All structures are closed shells, so no path by way of radicals, or of the solid's own electrons and holes, was searched.", "structures_and_vibrations": "B3LYP-D4 in PySCF, in a C-PCM continuum of water with SMD's radii (but at least 2 Å for metals), then converged the lowest candidates, followed each saddle downhill to both its ends by relaxations in short steps, and gave the vibrations, by differences of its forces. Its basis is def2-SVP on H to F, and def2-TZVP on heavier atoms without the main groups' f functions, with diffuse functions on N, chalcogens and halogens. Every structure, vibration and energy here is from DFT or beyond. ", "energies": "Final energies are single points by PySCF, in the def2-TZVPD basis with density fitting, in SMD's continuum of water at 25 °C, with SMD18's radii for Br and I and at least 2 Å for each metal. Elements past Kr have def2's scalar-relativistic core potentials, and there is no other relativity, no spin–orbit coupling and no counterpoise correction. The second continuum is C-PCM, with 1.2 times the van der Waals radii (1.32 Å for H, and at least 2.4 Å for metals) and no surface tensions. The values in a vacuum are on the same structures. There most ions with two or more negative charges don't bind their last electrons, which only the basis holds in. CCSD(T) is a composite estimate of its basis limit in a vacuum, with ωB97M-V's solvation energy added: Hartree–Fock in quadruple zeta, MP2's correlation extrapolated from triple and quadruple zeta (both by PySCF), and Psi4's DLPNO-CCSD(T) less its local MP2 in triple zeta, with its normal cut-offs, but for a tight one on pairs and looser ones on triples. The bases are jun-cc-pV(n+d)Z for H, B to F and Al to Cl, cc-pwCVnZ for the d block, and aug-cc-pwCVnZ less its highest diffuse shell for the heavier p block, with core potentials from Cu on. The d block's outer cores and the heavier p block's d shells are correlated, and other cores are frozen. On 14 small reactions of ours, the local approximation was 0.014 eV (0.6% of their mean size) from canonical CCSD(T) on average, and at most 0.04 eV (3%), and bound every complex a little too weakly.", "charges_and_bond_orders": "Charges, Wiberg's bond orders (both in intrinsic atomic orbitals) and frontier levels are ωB97M-V's in SMD. Atoms are numbered by their lines in that point's own structure, and angles are in degrees.", "free_energies": "A free energy adds to each method's energy the zero-point and thermal terms of a rigid rotor and harmonic oscillator, with Grimme's free-rotor entropy for soft modes, at 1 mol/L. Each state is the lowest arrangement that was found for it, with no symmetry number or entropy of conformers, so values are for one bond. Changes of conformer and of hydrogen bonds, the moves of protons away from an intermediate's centre or within the reactants' and products' complexes, and a metal's uptake of water are all taken to be fast.", "barriers_and_rates": "The barrier is the largest rise in free energy along the path, from the separate reactants, their complex, or any intermediate that is reached before that rise's top. B3LYP-D4, with estimated thermal terms, judges which minima off the path are so reached. But where such a minimum seemed deep enough to raise the barrier, and its way in lay within about 30 kJ/mol of that top, ωB97M-V at 25 °C settles it for all methods. Every method's barrier is along the path that is lowest by ωB97M-V, which needn't be its own lowest. Rates are Eyring's, with no tunnelling or recrossing. The continuum is that of pure water at 25 °C at every temperature, which is a rough stand-in for a hot or concentrated bath, and its own entropy is counted in the energy. Bringing molecules together costs a gas's entropy here, so a barrier from the separate reactants probably grows too fast with temperature, by roughly 15 kJ/mol in 100 K, and these rates give no reliable activation energy."}, "known_errors": "These calculations missed their check against measurements, in every method. On 31 measured rates of molecules in water, ωB97M-V's barriers are 13 kJ/mol (17%) off on average, which is over a hundredfold in rate. It orders 49 of 53 clearly different pairs of molecules' rates rightly, but its differences are about as far off as the measured ones are large. Against 19 etch rates of Si, Ge and their compounds, each taken as one site's barrier, it's 27 kJ/mol (30%) off, and orders only 16 of 21 clear pairs rightly, so it doesn't predict selectivities. Its 22 activation energies are 30 kJ/mol (51%) too low on average. No molecule tested an oxidation, fluoride's attack on Si, or any bond of Si or Ge but Si–O, and nothing tested HfO₂, ZrO₂, a low-k film or any III–V compound but AlN. For Si–Si and Si–H bonds, ωB97M-V's barriers are 4 kJ/mol (5%) off on average against five etch rates of silicon, in baths with no oxidant. Water's own path also runs in such a bath, so a barrier above water's doesn't mean that this etchant slows the step. In our own tests, three new searches in place of the one, with an earlier and less thorough way of following them up, moved 102 barriers by 4 kJ/mol (6%) on average, 13 of them by over 10, and by at most 26. Converging and vibrating the structures again in a triple-zeta basis on every atom moved 21 smaller cases' barriers by 1.2 kJ/mol (1.4%) on average, and by at most 4. The forces leave out the grid's response. Adding it, on a finer grid, moved 34 structures' free energies by 0.3 kJ/mol on average (0.4% of a typical barrier), and by at most 3.", "separate_reactants": {"about": "The zero of every level is the cluster alone at 1 mol/L, and the etchant together with its waters at 1 mol/L, each in the continuum.", "cluster": {"centre": "Si2", "centre's_charge": 0.6, "centre's_neighbours": [{"atoms": "Si2–Si8", "group": "SiH(Si)(Si), which leaves", "length_ang": 2.38, "bond_order": 0.94, "charge": 0.01}, {"atoms": "Si2–F1", "group": "F", "length_ang": 1.648, "bond_order": 0.6, "charge": -0.58, "hydrogen_bonds_accepted": 0, "angle_from_the_leaving_atom": 112}, {"atoms": "Si2–Si3", "group": "SiH₂(Si)", "length_ang": 2.354, "bond_order": 0.96, "charge": 0.2, "angle_from_the_leaving_atom": 106}, {"atoms": "Si2–Si10", "group": "SiH₂(Si)", "length_ang": 2.354, "bond_order": 0.96, "charge": 0.2, "angle_from_the_leaving_atom": 106}], "highest_filled_eV": -8.915, "lowest_empty_eV": -0.143}, "etchant_with_its_waters": {"molecules": "OH⁻ + 3 H₂O", "highest_filled_eV": -9.85}}, "mechanism": "associative: the centre takes a new group, and the bond breaks afterwards", "lowest_path_found": [{"point": "the reactants' complex", "molecules": "Si₉H₁₃F + OH⁻ + 3 H₂O", "free_energy_at_25_C_kJ_per_mol": {"ωB97M-V": 32.3, "PBE0-D3(BJ)": 33.5, "r²SCAN-D4": 30.7, "LC-ωPBE-D3(BJ)": 35.0, "ωB97M-V in C-PCM": 40.0}, "energy_without_thermal_terms_by_ωB97M-V_kJ_per_mol": -25.5, "centre": "Si2", "centre's_charge": 0.57, "centre's_neighbours": [{"atoms": "Si2–Si9", "group": "SiH(Si)(Si), which leaves", "length_ang": 2.38, "bond_order": 0.94, "charge": 0.02}, {"atoms": "Si2–F1", "group": "F", "length_ang": 1.657, "bond_order": 0.59, "charge": -0.57, "hydrogen_bonds_accepted": 0, "angle_from_the_leaving_atom": 111}, {"atoms": "Si2–Si3", "group": "SiH₂(Si)", "length_ang": 2.352, "bond_order": 0.96, "charge": 0.21, "angle_from_the_leaving_atom": 106}, {"atoms": "Si2–Si7", "group": "SiH₂(Si)", "length_ang": 2.352, "bond_order": 0.97, "charge": 0.21, "angle_from_the_leaving_atom": 106}], "imaginary_modes_counted_as_real_per_cm": ["14i"]}, {"point": "saddle 1", "what": "Between the two ends of its descents, Si2–O14 forms and H34 moves from O14 to O12.", "unstable_mode_per_cm": "834i", "that_mode_mostly_changes": ["O14–H34", "O12–H34"], "free_energy_at_25_C_kJ_per_mol": {"ωB97M-V": 37.4, "PBE0-D3(BJ)": 42.4, "r²SCAN-D4": 32.8, "LC-ωPBE-D3(BJ)": 42.5, "ωB97M-V in C-PCM": 36.8}, "energy_without_thermal_terms_by_ωB97M-V_kJ_per_mol": -19.9, "centre": "Si2", "centre's_charge": 0.63, "centre's_neighbours": [{"atoms": "Si2–Si9", "group": "SiH(Si)(Si), which leaves", "length_ang": 2.364, "bond_order": 0.94, "charge": 0.03}, {"atoms": "Si2–F1", "group": "F", "length_ang": 1.646, "bond_order": 0.6, "charge": -0.58, "hydrogen_bonds_accepted": 0, "angle_from_the_leaving_atom": 114}, {"atoms": "Si2–Si3", "group": "SiH₂(Si)", "length_ang": 2.348, "bond_order": 0.96, "charge": 0.21, "angle_from_the_leaving_atom": 108}, {"atoms": "Si2–Si7", "group": "SiH₂(Si)", "length_ang": 2.365, "bond_order": 0.94, "charge": 0.17, "angle_from_the_leaving_atom": 105}, {"atoms": "Si2–O14", "group": "OH", "length_ang": 2.929, "bond_order": 0.05, "charge": -0.87, "hydrogen_bonds_accepted": 2, "angle_from_the_leaving_atom": 72}], "other_changing_bonds": [{"atoms": "O12–H34", "length_ang": 1.197, "bond_order": 0.45}, {"atoms": "O14–H34", "length_ang": 1.233, "bond_order": 0.42}]}, {"point": "intermediate 1", "what": "an adduct", "molecules": "Si₉H₁₄OF⁻ + 3 H₂O", "free_energy_at_25_C_kJ_per_mol": {"ωB97M-V": -31.3, "PBE0-D3(BJ)": -22.5, "r²SCAN-D4": -27.0, "LC-ωPBE-D3(BJ)": -20.2, "ωB97M-V in C-PCM": -33.5}, "energy_without_thermal_terms_by_ωB97M-V_kJ_per_mol": -103.5, "centre": "Si2", "centre's_charge": 0.81, "centre's_neighbours": [{"atoms": "Si2–Si9", "group": "SiH(Si)(Si), which leaves", "length_ang": 2.391, "bond_order": 0.88, "charge": -0.03}, {"atoms": "Si2–F1", "group": "F", "length_ang": 1.84, "bond_order": 0.35, "charge": -0.65, "hydrogen_bonds_accepted": 1, "angle_from_the_leaving_atom": 87}, {"atoms": "Si2–Si3", "group": "SiH₂(Si)", "length_ang": 2.471, "bond_order": 0.78, "charge": 0.05, "angle_from_the_leaving_atom": 96}, {"atoms": "Si2–Si7", "group": "SiH₂(Si)", "length_ang": 2.367, "bond_order": 0.91, "charge": 0.17, "angle_from_the_leaving_atom": 108}, {"atoms": "Si2–O13", "group": "OH", "length_ang": 1.716, "bond_order": 0.67, "charge": -0.86, "hydrogen_bonds_accepted": 1, "angle_from_the_leaving_atom": 125}]}, {"point": "saddle 2", "what": "Between the two ends of its descents, Si2–Si9 breaks.", "unstable_mode_per_cm": "49i", "that_mode_mostly_changes": ["Si2–Si9"], "free_energy_at_25_C_kJ_per_mol": {"ωB97M-V": -22.6, "PBE0-D3(BJ)": -10.6, "r²SCAN-D4": -13.4, "LC-ωPBE-D3(BJ)": -0.1, "ωB97M-V in C-PCM": -28.1}, "energy_without_thermal_terms_by_ωB97M-V_kJ_per_mol": -89.3, "centre": "Si2", "centre's_charge": 1.02, "centre's_neighbours": [{"atoms": "Si2–Si9", "group": "SiH(Si)(Si), which leaves", "length_ang": 3.19, "bond_order": 0.27, "charge": -0.37}, {"atoms": "Si2–F1", "group": "F", "length_ang": 1.696, "bond_order": 0.51, "charge": -0.6, "hydrogen_bonds_accepted": 1, "angle_from_the_leaving_atom": 176}, {"atoms": "Si2–Si3", "group": "SiH₂(Si)", "length_ang": 2.355, "bond_order": 0.93, "charge": 0.15, "angle_from_the_leaving_atom": 82}, {"atoms": "Si2–Si7", "group": "SiH₂(Si)", "length_ang": 2.353, "bond_order": 0.93, "charge": 0.17, "angle_from_the_leaving_atom": 82}, {"atoms": "Si2–O14", "group": "OH", "length_ang": 1.684, "bond_order": 0.7, "charge": -0.87, "hydrogen_bonds_accepted": 1, "angle_from_the_leaving_atom": 82}]}, {"point": "intermediate 2", "what": "an intermediate with the bond broken and a new group on the centre", "molecules": "Si₉H₁₄OF⁻ + 3 H₂O", "free_energy_at_25_C_kJ_per_mol": {"ωB97M-V": -33.3, "PBE0-D3(BJ)": -22.2, "r²SCAN-D4": -32.0, "LC-ωPBE-D3(BJ)": -7.0, "ωB97M-V in C-PCM": -41.5}, "energy_without_thermal_terms_by_ωB97M-V_kJ_per_mol": -104.5, "centre": "Si2", "centre's_charge": 1.14, "centre's_neighbours": [{"atoms": "Si2–Si9", "group": "SiH(Si)(Si), which leaves", "length_ang": 4.48, "bond_order": 0, "charge": -0.43}, {"atoms": "Si2–F1", "group": "F", "length_ang": 1.648, "bond_order": 0.59, "charge": -0.6, "hydrogen_bonds_accepted": 0, "angle_from_the_leaving_atom": 173}, {"atoms": "Si2–Si3", "group": "SiH₂(Si)", "length_ang": 2.367, "bond_order": 0.93, "charge": 0.14, "angle_from_the_leaving_atom": 76}, {"atoms": "Si2–Si7", "group": "SiH₂(Si)", "length_ang": 2.361, "bond_order": 0.93, "charge": 0.15, "angle_from_the_leaving_atom": 81}, {"atoms": "Si2–O12", "group": "OH", "length_ang": 1.643, "bond_order": 0.8, "charge": -0.9, "hydrogen_bonds_accepted": 1, "angle_from_the_leaving_atom": 68}]}, {"point": "saddle 3", "what": "Between the two ends of its descents, H33 moves from O14 to Si9.", "unstable_mode_per_cm": "969i", "that_mode_mostly_changes": ["O14–H33", "Si9–H33"], "free_energy_at_25_C_kJ_per_mol": {"ωB97M-V": -20.0, "PBE0-D3(BJ)": -16.4, "r²SCAN-D4": -31.3, "LC-ωPBE-D3(BJ)": -4.3, "ωB97M-V in C-PCM": -28.4}, "energy_without_thermal_terms_by_ωB97M-V_kJ_per_mol": -71.6, "centre": "Si2", "centre's_charge": 1.15, "centre's_neighbours": [{"atoms": "Si2–Si9", "group": "SiH(Si)(Si), which leaves", "length_ang": 3.943, "bond_order": 0, "charge": -0.22}, {"atoms": "Si2–F1", "group": "F", "length_ang": 1.647, "bond_order": 0.6, "charge": -0.59, "hydrogen_bonds_accepted": 0, "angle_from_the_leaving_atom": 154}, {"atoms": "Si2–Si3", "group": "SiH₂(Si)", "length_ang": 2.362, "bond_order": 0.91, "charge": 0.14, "angle_from_the_leaving_atom": 87}, {"atoms": "Si2–Si7", "group": "SiH₂(Si)", "length_ang": 2.363, "bond_order": 0.91, "charge": 0.14, "angle_from_the_leaving_atom": 86}, {"atoms": "Si2–O14", "group": "OH", "length_ang": 1.63, "bond_order": 0.81, "charge": -0.94, "hydrogen_bonds_accepted": 2, "angle_from_the_leaving_atom": 47}], "other_changing_bonds": [{"atoms": "Si9–H33", "length_ang": 1.853, "bond_order": 0.52}, {"atoms": "O14–H33", "length_ang": 1.238, "bond_order": 0.39}], "other_imaginary_modes_counted_as_real_per_cm": ["7i"]}, {"point": "the products' complex", "molecules": "Si₉H₁₄OF⁻ + 3 H₂O", "free_energy_at_25_C_kJ_per_mol": {"ωB97M-V": -111.0, "PBE0-D3(BJ)": -89.0, "r²SCAN-D4": -108.5, "LC-ωPBE-D3(BJ)": -94.9, "ωB97M-V in C-PCM": -113.3}, "energy_without_thermal_terms_by_ωB97M-V_kJ_per_mol": -173.7, "centre": "Si2", "centre's_charge": 1.16, "centre's_neighbours": [{"atoms": "Si2–Si9", "group": "SiH₂(Si)(Si), which leaves", "length_ang": 4.613, "bond_order": 0, "charge": 0.22}, {"atoms": "Si2–F1", "group": "F", "length_ang": 1.661, "bond_order": 0.56, "charge": -0.61, "hydrogen_bonds_accepted": 0}, {"atoms": "Si2–Si3", "group": "SiH₂(Si)", "length_ang": 2.368, "bond_order": 0.89, "charge": 0.12}, {"atoms": "Si2–Si7", "group": "SiH₂(Si)", "length_ang": 2.369, "bond_order": 0.89, "charge": 0.12}, {"atoms": "Si2–O13", "group": "O", "length_ang": 1.587, "bond_order": 1.01, "charge": -1.05, "hydrogen_bonds_accepted": 2}]}], "barrier": {"at_25_C_kJ_per_mol": {"ωB97M-V": 37.4, "PBE0-D3(BJ)": 42.4, "r²SCAN-D4": 32.8, "LC-ωPBE-D3(BJ)": 42.5, "ωB97M-V in C-PCM": 40.0}, "range_over_the_methods_kJ_per_mol": 9.7, "that_range_as_percent_of_ωB97M-V's_barrier": 26, "by_ωB97M-V_it_runs": "from the separate reactants to saddle 1", "its_parts_by_ωB97M-V_kJ_per_mol": {"energy_in_a_vacuum": -77.4, "the_continuum": 57.5, "zero_point_energy": 0.6, "thermal_enthalpy": -1.0, "minus_T_times_entropy": 57.7}, "the_same_rise_by_the_structures'_B3LYP-D4_kJ_per_mol": 44.9}, "rates": [{"celsius": 25, "barrier_by_ωB97M-V_kJ_per_mol": 37.4, "log10_of_the_rate_per_second_with_1_mol_per_L_of_etchant": {"ωB97M-V": 6.2, "PBE0-D3(BJ)": 5.4, "r²SCAN-D4": 7.0, "LC-ωPBE-D3(BJ)": 5.3, "ωB97M-V in C-PCM": 5.8}, "log10_of_the_dilute_rate_constant_from_the_separate_reactants_by_ωB97M-V_L_per_mol_s": 6.2}, {"celsius": 80, "barrier_by_ωB97M-V_kJ_per_mol": 48.1, "log10_of_the_rate_per_second_with_1_mol_per_L_of_etchant": {"ωB97M-V": 5.8, "PBE0-D3(BJ)": 5.0, "r²SCAN-D4": 6.4, "LC-ωPBE-D3(BJ)": 5.0, "ωB97M-V in C-PCM": 5.5}}], "net_reaction": {"about": "That bond's reaction with the neutral reagent, between separate molecules in the continuum with no explicit water, each at 1 mol/L but for water, which is pure. Against eight measured equilibria, ωB97M-V's net reactions are 28 kJ/mol (109%) too favourable for the four in which HF replaces a borate's OH, and 6 (47%) off on average for the rest.", "smiles": "F[Si]12[SiH2][SiH]3[SiH2][SiH]([SiH2][SiH]1[SiH2]3)[SiH2]2 + O >> O[Si]1(F)[SiH2][SiH]2[SiH2][SiH2][SiH2][SiH]([SiH2]2)[SiH2]1", "free_energy_at_25_C_kJ_per_mol": {"ωB97M-V": -76.3, "PBE0-D3(BJ)": -56.8, "r²SCAN-D4": -71.5, "LC-ωPBE-D3(BJ)": -65.5, "CCSD(T)": -67.1, "ωB97M-V in C-PCM": -79.5}, "energy_without_thermal_terms_by_ωB97M-V_kJ_per_mol": -99.4}, "starts_in_the_search": 8428, "series": ["A bond across the dimer of a nine-atom cage cut from Si(100) and capped with H, in which what changes is the centre's groups", "Si–Si bonds of a centre with F in cages cut from silicon, in which what changes is the site", "SiF–Si across the dimer of a nine-atom cage cut from Si(100) and capped with H with each etchant"], "structures_ang": {"the separate cluster": ["F -3.486 -0.109 1.124", "Si -1.876 0.014 0.792", "Si -1.090 2.230 0.892", "Si 0.781 2.036 -0.520", "Si 2.333 0.536 0.418", "Si 1.352 -1.550 0.894", "Si 0.312 -2.392 -1.038", "Si -1.350 -0.764 -1.395", "Si -0.238 1.053 -2.395", "Si -0.539 -1.249 2.261", "H -2.074 3.180 0.304", "H -0.768 2.658 2.279", "H 1.432 3.346 -0.802", "H 3.463 0.340 -0.533", "H 2.888 1.119 1.672", "H 2.357 -2.471 1.492", "H 1.226 -2.518 -2.205", "H -0.282 -3.726 -0.752", "H -2.542 -1.249 -2.143", "H -1.198 2.011 -3.009", "H 0.725 0.611 -3.438", "H -0.264 -0.537 3.537", "H -1.161 -2.568 2.563"], "the reactants' complex": ["F 1.845 0.248 1.747", "Si 0.412 0.377 0.926", "Si -0.662 -1.697 0.651", "Si -2.877 -0.939 0.408", "Si -3.059 0.400 -1.518", "Si -1.514 2.173 -1.495", "Si 0.671 1.350 -1.199", "Si -1.741 3.391 0.501", "Si -1.137 1.761 2.087", "Si -3.043 0.403 2.329", "O 4.173 0.414 -0.248", "O 1.834 -2.502 -2.885", "O 3.586 -2.018 -1.018", "O 2.806 -2.652 1.400", "H -0.556 -2.528 1.880", "H -0.156 -2.468 -0.513", "H -3.867 -2.050 0.363", "H -4.439 0.954 -1.602", "H -2.831 -0.441 -2.726", "H -1.659 3.002 -2.724", "H 1.620 2.495 -1.151", "H 1.110 0.383 -2.235", "H -3.115 3.910 0.738", "H -0.792 4.537 0.506", "H -0.592 2.303 3.361", "H -2.958 -0.448 3.548", "H -4.292 1.208 2.397", "H 3.633 0.536 0.547", "H 2.518 -2.318 -2.152", "H 0.983 -2.537 -2.425", "H 4.402 -2.501 -1.212", "H 3.955 -0.529 -0.558", "H 3.113 -2.421 0.459", "H 2.628 -1.794 1.812"], "saddle 1": ["F -2.080 1.281 1.694", "Si -0.607 1.181 0.968", "Si 0.623 -0.775 1.388", "Si 1.985 -0.775 -0.526", "Si 3.454 1.053 -0.291", "Si 2.302 3.083 0.024", "Si 0.783 2.899 1.812", "Si 0.750 3.409 -1.711", "Si -0.653 1.548 -1.367", "Si 0.553 -0.235 -2.304", "O -2.246 -4.378 1.490", "O -1.537 -3.281 -0.805", "O -3.282 -1.764 2.021", "O -2.133 -0.987 -0.276", "H 1.470 -0.595 2.602", "H -0.161 -2.020 1.558", "H 2.768 -2.029 -0.713", "H 4.357 0.821 0.871", "H 4.311 1.167 -1.505", "H 3.281 4.197 0.186", "H 0.070 4.200 1.961", "H 1.424 2.571 3.115", "H 1.362 3.433 -3.068", "H 0.051 4.708 -1.498", "H -2.026 1.726 -1.912", "H -0.284 -1.373 -2.758", "H 1.350 0.235 -3.474", "H -1.950 -4.015 0.594", "H -2.898 -5.063 1.283", "H -0.583 -3.319 -0.961", "H -3.020 -2.707 1.974", "H -2.895 -1.391 1.177", "H -2.730 -0.672 -0.968", "H -1.806 -2.136 -0.583"], "intermediate 1": ["F -1.771 -0.924 1.672", "Si -1.258 0.064 0.207", "Si -0.693 1.320 -1.845", "Si 1.536 2.035 -1.629", "Si 1.749 3.494 0.196", "Si 0.643 2.603 2.067", "Si -1.566 2.049 1.460", "Si 1.579 0.500 2.523", "Si 0.960 -0.731 0.616", "Si 2.466 -0.038 -1.046", "O -1.514 -2.491 -2.581", "O -0.387 -4.265 -0.825", "O -2.471 -0.776 -0.669", "O -1.899 -3.666 1.473", "H -1.573 2.486 -2.186", "H -0.690 0.483 -3.093", "H 2.170 2.643 -2.837", "H 1.155 4.820 -0.145", "H 3.185 3.736 0.520", "H 0.730 3.556 3.213", "H -2.382 1.910 2.703", "H -2.168 3.168 0.677", "H 0.961 -0.073 3.754", "H 3.051 0.563 2.757", "H 1.049 -2.195 0.892", "H 2.442 -0.944 -2.231", "H 3.875 0.016 -0.563", "H -1.877 -1.821 -1.952", "H 0.510 -3.958 -0.623", "H -0.728 -3.623 -1.497", "H -2.992 -1.378 -0.113", "H -0.894 -1.998 -3.139", "H -1.365 -3.871 0.673", "H -1.834 -2.694 1.570"], "saddle 2": ["F -0.096 1.172 -2.656", "Si -0.047 0.055 -1.380", "Si 0.090 1.546 0.437", "Si -1.202 0.877 2.277", "Si -3.341 0.246 1.549", "Si -3.229 -1.644 0.162", "Si -2.045 -1.117 -1.795", "Si -1.807 -3.268 1.066", "Si 0.244 -2.125 0.930", "Si 0.037 -0.981 2.976", "O 1.751 3.284 -2.779", "O 3.509 1.198 -2.114", "O 4.594 1.495 0.392", "O 1.391 -0.644 -1.908", "H 1.518 1.628 0.862", "H -0.288 2.913 -0.037", "H -1.325 2.004 3.250", "H -3.999 1.377 0.831", "H -4.196 -0.064 2.732", "H -4.614 -2.083 -0.188", "H -1.694 -2.388 -2.496", "H -2.879 -0.324 -2.750", "H -2.289 -3.758 2.396", "H -1.885 -4.448 0.150", "H 1.252 -3.210 1.254", "H -0.596 -1.673 4.143", "H 1.339 -0.446 3.483", "H 0.999 2.661 -2.794", "H 5.544 1.340 0.281", "H 2.989 2.003 -2.336", "H 4.214 1.388 -0.515", "H 1.564 3.872 -2.031", "H 1.666 -1.380 -1.335", "H 2.828 0.494 -2.058"], "intermediate 2": ["F 2.531 1.819 -2.570", "Si 1.476 1.097 -1.530", "Si 2.025 -1.205 -1.611", "Si 1.808 -2.362 0.420", "Si 2.749 -1.042 2.115", "Si 1.408 0.861 2.404", "Si 1.763 2.224 0.525", "Si -0.830 0.210 2.725", "Si -1.765 -0.876 0.852", "Si -0.436 -2.818 0.945", "O -2.195 2.277 -0.586", "O -0.014 1.418 -2.141", "O -3.759 1.471 -2.741", "O -1.778 -0.487 -2.586", "H 1.214 -1.843 -2.687", "H 3.452 -1.260 -2.044", "H 2.613 -3.614 0.275", "H 2.792 -1.826 3.384", "H 4.154 -0.662 1.788", "H 1.918 1.633 3.579", "H 3.172 2.715 0.562", "H 0.874 3.420 0.533", "H -1.566 1.473 3.054", "H -0.803 -0.546 4.021", "H -2.984 -1.447 1.563", "H -0.385 -3.570 2.243", "H -0.881 -3.840 -0.056", "H -2.181 1.398 -0.143", "H -3.324 1.850 -1.939", "H -1.379 2.235 -1.127", "H -4.646 1.212 -2.450", "H -2.561 0.091 -2.750", "H -1.834 -0.673 -1.616", "H -0.626 0.666 -2.411"], "saddle 3": ["F 1.233 3.232 -0.534", "Si 0.893 1.629 -0.370", "Si 1.076 0.651 -2.512", "Si 0.998 -1.695 -2.371", "Si 2.739 -2.385 -0.956", "Si 2.340 -1.607 1.222", "Si 2.438 0.743 1.182", "Si 0.235 -2.369 1.941", "Si -1.429 -1.413 0.579", "Si -1.050 -2.452 -1.498", "O -3.969 3.005 1.339", "O -2.831 2.391 -1.182", "O -1.456 2.574 2.574", "O -0.635 1.539 0.192", "H -0.018 1.164 -3.387", "H 2.373 1.054 -3.128", "H 1.243 -2.245 -3.739", "H 4.052 -1.886 -1.458", "H 2.808 -3.875 -0.945", "H 3.432 -2.096 2.117", "H 2.160 1.303 2.536", "H 3.816 1.163 0.793", "H 0.079 -1.940 3.366", "H 0.299 -3.863 1.978", "H -2.725 -2.005 1.078", "H -0.999 -3.948 -1.503", "H -2.110 -2.086 -2.487", "H -3.669 2.829 0.420", "H -1.987 2.111 -0.748", "H -2.600 3.183 -1.689", "H -1.432 1.836 3.202", "H -3.154 2.869 1.869", "H -1.057 0.392 0.387", "H -1.094 2.197 1.732"], "the products' complex": ["F -3.027 1.788 1.816", "Si -1.791 1.019 1.015", "Si -1.858 1.960 -1.157", "Si -0.761 0.633 -2.754", "Si -1.658 -1.535 -2.725", "Si -1.314 -2.517 -0.621", "Si -2.441 -1.258 1.011", "Si 0.998 -2.719 -0.264", "Si 2.198 -0.716 -0.518", "Si 1.560 0.492 -2.429", "O 0.897 -0.392 3.306", "O 2.937 1.577 3.206", "O -0.409 1.262 1.755", "O 1.460 3.020 1.259", "H -3.272 2.103 -1.616", "H -1.255 3.325 -1.157", "H -0.984 1.227 -4.107", "H -1.012 -2.363 -3.782", "H -3.118 -1.481 -3.024", "H -1.881 -3.900 -0.639", "H -2.213 -1.872 2.351", "H -3.898 -1.383 0.711", "H 1.268 -3.295 1.083", "H 1.517 -3.688 -1.272", "H 3.648 -1.046 -0.633", "H 2.152 1.859 -2.364", "H 2.143 -0.188 -3.622", "H 0.434 -0.428 4.155", "H 2.026 0.133 0.682", "H 2.292 0.845 3.323", "H 0.707 2.362 1.392", "H 0.336 0.211 2.725", "H 1.805 2.831 0.374", "H 2.515 2.137 2.518"]}, "run_times": ["search by a learned potential (OrbMol-v2) plus a model of solvation (34 atoms): 704 s on 32 vCPUs (AMD EPYC).", "convergence of saddles, with the descents to their ends, by B3LYP-D4 in C-PCM water, in PySCF, 3 runs (34 atoms): 2,328 to 3,240 s each on 16 vCPUs (Intel Xeon).", "relaxation of the lowest candidates by B3LYP-D4 in C-PCM water, in PySCF, 6 runs (23 to 34 atoms): 75 to 1,184 s each on 16 vCPUs (AMD EPYC, Intel Xeon).", "vibrations by B3LYP-D4 in C-PCM water, in PySCF, 16 runs (23 to 34 atoms): 450 to 1,248 s each on 32 vCPUs (AMD EPYC, Intel Xeon).", "search by a learned potential (OrbMol-v2) plus a model of solvation, 3 runs (11 to 26 atoms): 33 to 658 s each on 16 vCPUs (AMD EPYC).", "relaxation of the lowest candidates by B3LYP-D4 in C-PCM water, in PySCF, 2 runs (3 to 11 atoms): 17 to 108 s each on 4 vCPUs (AMD EPYC).", "vibrations by B3LYP-D4 in C-PCM water, in PySCF, 2 runs (3 to 11 atoms): 7 to 101 s each on 4 vCPUs (AMD EPYC).", "search by a learned potential (OrbMol-v2) plus a model of solvation (3 atoms): 10 s on 4 vCPUs (AMD EPYC).", "def2-TZVPD single points in PySCF, in four functionals in SMD water, and in ωB97M-V also in C-PCM and a vacuum, 8 runs (26 to 34 atoms): 692 to 1,333 s each on 8 vCPUs (AMD EPYC, Intel Xeon).", "def2-TZVPD single points in PySCF, in four functionals in SMD water, and in ωB97M-V also in C-PCM and a vacuum, 3 runs (3 to 23 atoms): 18 to 655 s each on 4 vCPUs (AMD EPYC, Intel Xeon)."]}